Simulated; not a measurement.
{"material": "amorphous Hf₇₉Al₁₅La₆ oxide", "family": "amorphous high-κ oxides", "design": {"base": "Hf", "second": "Al", "second_percent": 15, "third": "La", "third_percent": 6, "fourth": null, "fourth_percent": 0, "nitrogen": 0}, "nominal_atomic_percent": {"Al": 5.18, "Hf": 27.29, "La": 2.07, "O": 65.46}, "method": "One cell of this glass, which learned potentials quenched from the melt and DFT then relaxed. One cell's values scatter about the glass's. Springs kept the hot anions from pairing. So fast a quench leaves more disorder than a real glass has, and the composition may really crystallise or unmix. VASP then calculated the cells in r²SCAN+rVV10 at one k-point, without spin. A cell counts as relaxed if no force is over 0.15 eV/Å. A learned potential proposes how the ions follow a strain or a field, and directions in which it slides are pinned. That can leave one cell's modulus a fifth too high. The moduli are Voigt's averages, an upper bound. Neighbours are counted within 1.32 times the cation's usual distance to its three nearest anions, and their means are over the cations. The mean bond length averages each kind of bond's median. The formation energy is from the elements' crystals and molecules, whose runs had their own cutoff and k-meshes, with no correction. The electrons' responses are plain r²SCAN's. The spectrum is of independent electrons on a finer mesh, with the empty bands raised by HSE06's shift. Tauc's line is fitted where α is 30,000 to 200,000 per cm, and no gap is given where it ends well below the cells' lowest transitions. The index is at 633 nm, from ε∞ in a finite field, with that spectrum's dispersion.", "check_against_measurements": {"summary": "Against measurements on dense films and bulk glasses of oxides and oxynitrides, this method's mean error, and its root-mean-square error in a change, were: density 1% low and 5% (45 cases); Young's modulus 18% low and 21% (29 cases); index 1% high and 3% (34 cases); dielectric constant κ 3% low and 37% (76 cases); Tauc gap 13% low and 23% (31 cases, and 1 with no value). Over amorphous materials of all sorts, they were 1% high and 2% for 50 bond lengths, and 1% high and 13% for 53 coordination numbers. No formation energy or thermal conductivity was compared.", "properties": {"density": {"bar": "met", "least_change_taken_as_resolved": "12%"}, "Young's modulus": {"bar": "missed, with an error in a change of 21% (23% among films), against a bar of 11% and 64% for predicting no change", "least_change_taken_as_resolved": "26%"}, "refractive index": {"bar": "missed, with an error in a change of 4.1% among films, against a bar of 3.5% and 19% for predicting no change", "least_change_taken_as_resolved": "7%"}, "dielectric constant κ": {"bar": "missed, with an error in a change of 37% (45% among films), against a bar of 15% and 90% for predicting no change", "least_change_taken_as_resolved": "57%"}, "Tauc gap": {"bar": "missed, with an error in a change of 23%, against a bar of 9% and 39% for predicting no change", "least_change_taken_as_resolved": "26%"}, "mean bond length": {"bar": "missed, with an error in a change of 2.7% among films, against a bar of 2% and 22% for predicting no change", "least_change_taken_as_resolved": "4%"}, "mean coordination number": {"bar": "missed, with an error in a change of 13% (15% among films), against a bar of 10% and 69% for predicting no change", "least_change_taken_as_resolved": "17%"}}}, "atoms_in_the_cell": {"Al": 5, "Hf": 28, "La": 1, "O": 65}, "density_g_per_cm3": 8.39, "youngs_modulus_gpa": 147.545, "mean_coordination": 6.029, "mean_bond_length_angstrom": 2.085, "formation_energy_ev_per_atom": -3.651, "bulk_modulus_gpa": 131.753, "shear_modulus_gpa": 56.171, "failures": [], "structure_from_the_learned_potential": {"cubic_cell_side_angstrom": 10.812, "positions_angstrom": {"Al": [[3.288, 5.486, 3.714], [4.818, 3.164, 10.284], [6.426, 1.919, 7.68], [9.123, 0.119, 7.897], [5.091, 4.227, 6.059]], "Hf": [[2.496, 3.439, 8.495], [4.567, 6.17, 8.797], [0.578, 7.147, 3.871], [6.033, 7.453, 4.702], [1.031, 2.045, 2.353], [9.401, 8.643, 6.284], [2.175, 7.879, 6.44], [6.23, 10.633, 4.978], [2.302, 5.354, 0.783], [7.76, 5.838, 7.027], [8.671, 2.745, 5.654], [3.363, 0.583, 0.271], [4.552, 9.59, 7.713], [8.822, 5.192, 3.505], [2.097, 9.723, 2.723], [6.971, 10.177, 1.737], [9.784, 2.895, 8.849], [1.113, 4.257, 5.674], [0.238, 6.481, 8.638], [7.736, 8.126, 9.386], [8.001, 2.498, 1.838], [9.43, 10.652, 3.756], [7.742, 4.847, 10.319], [4.751, 8.584, 0.122], [10.116, 7.715, 0.88], [4.386, 2.519, 3.015], [9.904, 0.132, 0.363], [5.822, 5.415, 2.078]], "La": [[1.302, 0.762, 5.848]], "O": [[1.421, 3.661, 1.288], [7.111, 6.181, 3.524], [6.974, 8.963, 0.154], [9.703, 9.074, 10.248], [3.077, 9.327, 1.076], [1.13, 0.527, 0.657], [2.149, 8.577, 4.377], [3.553, 6.972, 10.326], [5.858, 4.553, 0.137], [4.136, 4.001, 4.575], [4.188, 4.457, 7.589], [2.871, 1.028, 2.428], [1.351, 5.195, 7.612], [3.408, 1.967, 9.476], [4.457, 2.219, 0.917], [9.118, 9.639, 1.872], [4.882, 1.077, 4.27], [6.386, 9.158, 3.502], [8.185, 10.244, 5.426], [2.179, 2.717, 6.678], [1.989, 6.195, 2.597], [10.696, 5.227, 4.371], [9.892, 0.882, 9.288], [2.263, 5.958, 5.149], [5.618, 8.239, 8.967], [10.327, 3.239, 6.73], [9.788, 6.684, 2.553], [6.449, 3.028, 6.262], [0.731, 8.474, 2.081], [1.426, 2.884, 4.157], [10.462, 10.272, 6.973], [7.963, 4.691, 1.623], [6.695, 6.075, 8.841], [8.806, 3.148, 10.644], [5.156, 10.524, 1.09], [5.691, 0.412, 7.106], [9.2, 7.151, 7.943], [3.491, 4.519, 10.007], [0.625, 6.387, 10.676], [3.841, 7.385, 7.399], [9.902, 1.334, 5.037], [6.202, 3.172, 2.635], [4.62, 6.596, 3.651], [0.22, 7.352, 6.005], [7.532, 0.75, 3.252], [5.904, 5.813, 6.133], [8.756, 4.604, 8.465], [0.723, 0.152, 3.543], [8.762, 3.189, 3.617], [5.358, 9.012, 5.844], [3.872, 4.622, 2.134], [1.287, 7.973, 8.265], [3.951, 10.123, 9.559], [0.729, 3.373, 9.407], [7.812, 7.465, 5.824], [2.784, 9.814, 6.768], [9.894, 1.494, 2.025], [8.47, 4.769, 5.552], [8.108, 9.529, 8.012], [8.253, 1.657, 7.493], [5.603, 7.096, 1.171], [7.887, 0.828, 0.608], [8.65, 6.65, 10.603], [6.103, 2.73, 9.151], [10.026, 8.808, 4.342]]}}, "structure_relaxed_by_dft": {"cubic_cell_side_angstrom": 10.77, "positions_angstrom": {"Al": [[3.266, 5.468, 3.668], [4.774, 3.135, 10.251], [6.396, 1.875, 7.641], [9.137, 0.159, 7.866], [5.086, 4.209, 6.031]], "Hf": [[2.485, 3.491, 8.427], [4.583, 6.113, 8.814], [0.57, 7.139, 3.846], [5.983, 7.427, 4.673], [1.041, 2.013, 2.321], [9.369, 8.625, 6.266], [2.055, 7.658, 6.555], [6.2, 10.607, 4.982], [2.27, 5.343, 0.76], [7.728, 5.852, 6.992], [8.649, 2.736, 5.629], [3.324, 0.557, 0.261], [4.509, 9.463, 7.672], [8.788, 5.174, 3.491], [2.145, 9.652, 2.748], [6.954, 10.123, 1.749], [9.781, 2.941, 8.796], [1.134, 4.204, 5.589], [0.108, 6.151, 8.705], [7.759, 8.129, 9.346], [7.932, 2.491, 1.836], [9.414, 10.673, 3.747], [7.723, 4.852, 10.302], [4.76, 8.553, 0.113], [10.083, 7.733, 0.895], [4.296, 2.509, 3.002], [9.852, 0.173, 0.347], [5.79, 5.367, 2.083]], "La": [[1.408, 0.614, 5.809]], "O": [[1.413, 3.617, 1.231], [7.06, 6.124, 3.538], [6.96, 8.926, 0.168], [9.626, 9.092, 10.211], [3.065, 9.273, 1.054], [1.12, 0.567, 0.631], [2.114, 8.553, 4.434], [3.537, 6.942, 10.314], [5.853, 4.469, 0.144], [4.14, 4.021, 4.558], [4.17, 4.41, 7.552], [2.872, 0.964, 2.416], [1.449, 5.264, 7.432], [3.245, 1.973, 9.459], [4.404, 2.19, 0.911], [9.113, 9.634, 1.871], [4.837, 1.086, 4.276], [6.408, 9.114, 3.505], [8.161, 10.319, 5.434], [2.095, 2.632, 6.688], [1.966, 6.174, 2.568], [10.68, 5.142, 4.284], [9.972, 0.939, 9.22], [2.25, 5.929, 5.09], [5.629, 8.171, 8.929], [10.277, 3.3, 6.725], [9.699, 6.721, 2.567], [6.436, 3.005, 6.234], [0.751, 8.452, 2.09], [1.642, 2.897, 4.053], [10.458, 10.237, 6.945], [7.955, 4.675, 1.618], [6.685, 6.0, 8.811], [8.764, 3.131, 10.562], [5.134, 10.464, 1.129], [5.652, 0.376, 7.062], [9.159, 7.144, 7.903], [3.503, 4.509, 9.961], [0.615, 6.364, 10.706], [3.821, 7.313, 7.429], [9.968, 1.387, 5.027], [6.139, 3.157, 2.621], [4.588, 6.594, 3.563], [0.13, 7.271, 5.907], [7.495, 0.772, 3.233], [5.868, 5.804, 6.112], [8.825, 4.697, 8.459], [0.744, 0.141, 3.498], [8.689, 3.165, 3.614], [5.279, 8.978, 5.79], [3.838, 4.588, 2.114], [1.092, 7.734, 8.304], [3.989, 10.088, 9.518], [0.654, 3.854, 9.319], [7.743, 7.492, 5.814], [2.695, 9.636, 6.847], [9.846, 1.511, 2.029], [8.449, 4.764, 5.536], [8.093, 9.55, 7.989], [8.237, 1.683, 7.499], [5.661, 7.001, 1.07], [7.852, 0.832, 0.589], [8.686, 6.631, 10.533], [6.005, 2.657, 9.097], [9.972, 8.834, 4.331]]}}, "run_times": ["melt and quench on the learned potential PET-MAD-S 1.6 (with VASP's single points, to correct its pressure), 6 runs (99 to 101 atoms): 4,945 to 6,942 s each on 4 vCPUs (AMD EPYC).", "r²SCAN+rVV10 relaxation in VASP, 6 runs (99 to 101 atoms): 464 to 2,677 s each on 16 vCPUs (AMD EPYC, Intel Xeon).", "r²SCAN response to a field in VASP, 4 runs (99 to 101 atoms): 1,225 to 2,979 s each on 16 vCPUs (AMD EPYC, Intel Xeon).", "r²SCAN+rVV10 force constants in VASP, 4 runs (99 to 101 atoms): 698 to 1,375 s each on 16 vCPUs (AMD EPYC, Intel Xeon).", "r²SCAN+rVV10 elastic constants in VASP, 6 runs (99 to 101 atoms): 1,006 to 2,261 s each on 16 vCPUs (AMD EPYC, Intel Xeon).", "HSE06 levels in VASP, 4 runs (99 to 101 atoms): 213 to 366 s each on 16 vCPUs (AMD EPYC, Intel Xeon).", "r²SCAN optical spectrum in VASP, 4 runs (99 to 101 atoms): 572 to 962 s each on 16 vCPUs (AMD EPYC, Intel Xeon).", "r²SCAN response to a field in VASP (again, by damped steps, as the Born charges had missed their sum rule) (101 atoms): 3,316 s on 16 vCPUs (AMD EPYC)."]}